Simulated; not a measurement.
{"formula": "TaNi14Cu", "space_group": "P4/mmm", "property": "plasma frequency and Fermi velocity", "method": {"name": "r²SCAN", "program": "The DFT code and BoltzTraP2 26.3.1", "known_error": "In our tests on 28 metals, its plasma frequencies missed the measured ones by 13% in the median and were mostly too high, most of all in the magnets Fe and FeSn, at 1.7 and 2.6 times the measured."}, "notes": ["BoltzTraP2 interpolated the bands from 735 irreducible k-points. The sums over the Fermi surface are at 300 K, without spin–orbit coupling. The plasma frequency is Drude's, unscreened. All electrons are taken to have one mean free path λ, which isn't calculated. Correlations that make electrons heavier are left out.", "These are the figures of the magnetic order that is given, and can change much with that order.", "The remaining notes are on the crystal's structure and ground state.", "r²SCAN can give a metal moments that are too large, or that the real one lacks, and can choose the wrong order."], "caution": "The crystal's structure or ground state is in some doubt; see the notes after the results.", "structure": {"cell": {"a": 4.997, "c": 7.032}, "sites": [["Ta", "1a", 0, 0, 0], ["Ni", "1b", 0, 0, 0.5], ["Ni", "1d", 0.5, 0.5, 0.5], ["Ni", "2e", 0, 0.5, 0.5], ["Ni", "2f", 0, 0.5, 0], ["Ni", "8r", 0.2523, 0.2523, 0.2568], ["Cu", "1c", 0.5, 0.5, 0]], "relaxed_in": "r²SCAN", "starting_structure": "a calculated one from the Alexandria database"}, "values": {"plasma_frequency_eV": 3.51, "rms_fermi_velocity_1e5_m_per_s": 2.14, "resistivity_times_mean_free_path_1e-16_ohm_m2": 11.5, "lowest_plasma_frequency_eV": 2.85, "highest_plasma_frequency_eV": 3.8, "resistivity_times_mean_free_path_along_best_axis_1e-16_ohm_m2": 10.7, "resistivity_times_mean_free_path_along_worst_axis_1e-16_ohm_m2": 13.6, "spin_polarisation_of_current_percent": 39}, "ground_state": {"method": "r²SCAN", "program": "dft", "energy_above_hull_meV_per_atom": 54, "magnetic_order": "ferromagnetic", "kind_of_order_is_decided_in_this_method": false}, "notes_on_the_results": {"notes": ["The plasma frequency is 3.80 eV in the ab plane and 2.85 along c, with a root mean square of 3.51.", "The resistivity times λ is 10.7 × 10⁻¹⁶ Ω m² in the ab plane and 13.6 along c, with a harmonic mean of 11.5.", "The mean plasma frequency is 2.93 eV for the majority spin and 1.94 eV for the minority spin, which add in squares. In these sums the two spins have 0.19 and 0.95 states per eV and atom, with root-mean-square velocities of 4.41 and 1.29 × 10⁵ m/s. With one relaxation time, the current's spin polarisation is 39%, in favour of the majority spin.", "The remaining notes are on the crystal's structure and ground state.", "The magnetic order is undecided, since the lowest states are too close to rank with confidence."]}, "run_times": {"this_property": ["r²SCAN single point with band energies, 13 runs (16 atoms, 1,176 k-points, spin-polarised): from 54 s (bands at 140 k-points) to 2.0 min (bands at 160 k-points) on 16 vCPUs (Intel Xeon), summing to 20 min.", "BoltzTraP2, band interpolation and Boltzmann transport, 4 runs (16 atoms): from 8 s (29 bands, 54 irreducible k-points) to 13 s (29 bands, 735 irreducible k-points) on 4 vCPUs (AMD EPYC), summing to 40 s.", "Together these used 5.3 vCPU-hours."]}}